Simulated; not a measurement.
{"formula": "KAsSeO6", "space_group": "P312", "property": "band gap", "method": {"name": "HSE06, without phonons or spin–orbit coupling, but for the values that name the coupling", "program": "dft", "known_error": "In our tests on crystals other than halides to which it gave 4 to 6 eV, HSE06 missed 14 measured band gaps by 0.4 eV on average, nearly always too narrow, and 28 edges of absorption by as much, either way."}, "notes": ["HSE06's band edges were sought on its k-mesh, at points where the ground state's bands lie at or near their edges, and where its own levels pointed to a narrower gap. So a place that symmetry doesn't fix is usually taken from those bands, and is only rough.", "Coordinates of k are in the reciprocal axes of the conventional cell."], "structure": {"cell": {"a": 4.815, "c": 6.081}, "sites": [["K", "1a", 0, 0, 0], ["As", "1d", "1/3", "2/3", 0.5], ["Se", "1f", "2/3", "1/3", 0.5], ["O", "6l", 0.3829, 0.005, 0.3304]], "relaxed_in": "r²SCAN", "starting_structure": "a calculated one from the Alexandria database"}, "values": {"band_gap_eV": 4.84, "gap_type": "indirect", "valence_top_at": "near k = (0.56, −0.11, 0.24)", "conduction_bottom_at": "Γ", "least_direct_gap_eV": 5.05, "least_direct_gap_at": "Γ", "band_gap_with_spin_orbit_eV": 4.84}, "ground_state": {"method": "r²SCAN", "program": "dft", "energy_above_hull_meV_per_atom": 29, "band_gap_eV": 3.59, "magnetic_order": "none"}, "notes_on_the_results": {"notes": ["Spin–orbit coupling doesn't change the gap in r²SCAN on this structure, and so is taken not to change HSE06's."]}, "run_times": {"this_property": ["HSE06 single point with band energies (9 atoms, 48 k-points, bands at 3 k-points): 19 s on 16 vCPUs (Intel Xeon).", "r²SCAN+SOC single point with band energies (9 atoms, 81 k-points, with a search for the band edges over many further k-points): 15 s on 16 vCPUs (Intel Xeon).", "Together these used 9.1 vCPU-minutes.", "Of these, the runs added for a study of the band edges with spin–orbit coupling (methods run: r²SCAN+SOC) used 4.0 vCPU-minutes.", "A calculation may also rest on runs that weren't added for it."]}}